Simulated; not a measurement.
{"series": "Hf0.5Zr0.5O2 with n Sc on cation sites and n F on anion sites, in a cell of 32 formula units, stress-free", "what_changes": "the number n", "about": "These values are gathered from the members' own records, and the series may have further members that aren't given here. A pair of members is compared in the methods that have both. The methods disagree on it if two put it in opposite orders, each by more than any stated margin, and it's otherwise too close to tell if one is within that margin. Signs are counted likewise. A percentage is null where the mean size is within the margin. Agreement between methods doesn't show that they're right.", "quantities": [{"quantity": "the monoclinic (P2₁/c) phase's energy over the polar phase's, in meV per formula unit", "methods_and_checks": ["DFT, from structures that the learned potential PET-MAD proposed. Each semilocal functional has its own relaxations, and any other method is a single point on those of r²SCAN+rVV10. The nearest checks against measurements follow, for r²SCAN+rVV10. The tetragonal phase's energy over the monoclinic's at 0 K, against the heats of that change in hot HfO2 and ZrO2: 28% too high on 2 values (mark 30%); the change is 98% off. This missed our marks. Whether the dopants with which one lab found a high remanent polarisation (Y, La, Sr, Ba, Nd, Sm and Er) favour polar over monoclinic HfO2, at 6.25%, more than those with a low one (Al, Ga, In, Mg, Co and Ni): 42 of 42 pairs go the right way. This met our marks. The order within either group wasn't tested. Which way HfO2's phases move with more Y, Sr, Ba, Mg or Ce, against experiment: 5 of 6 go the right way. This met our marks. The wrong one is Mg's."], "members": [{"member": "n = 0 (Hf16Zr16O64)", "r²SCAN+rVV10": -38.9, "r²SCAN": -55.7, "PBEsol": -56.4, "LDA": -44.2, "HSE06": -65.6}, {"member": "n = 1 (Zr16Hf15ScO63F)", "r²SCAN+rVV10": -37.7, "r²SCAN": -54.5, "PBEsol": -55.2, "LDA": -42.9, "HSE06": -64.8}, {"member": "n = 2 (Hf15Zr15Sc2O62F2)", "r²SCAN+rVV10": -37.0, "r²SCAN": -53.6, "PBEsol": -54.4, "LDA": -42.4, "HSE06": -64.4}], "agreement": {"margin": 2.0, "all methods": {"on_each_member's_sign": {"agree": 3, "disagree": 0}, "on_each_pair's_order": {"agree": 0, "disagree": 0, "too_close_to_tell": 3}}, "r²SCAN against r²SCAN+rVV10": {"on_each_member's_sign": {"agree": 3, "disagree": 0}, "on_each_pair's_order": {"agree": 0, "disagree": 0, "too_close_to_tell": 3}, "mean_difference": -16.7, "mean_absolute_difference_as_percent_of_the_mean_size": 44.2, "mean_absolute_difference_in_changes_between_members_as_percent_of_their_mean_size": null}, "PBEsol against r²SCAN+rVV10": {"on_each_member's_sign": {"agree": 3, "disagree": 0}, "on_each_pair's_order": {"agree": 0, "disagree": 0, "too_close_to_tell": 3}, "mean_difference": -17.5, "mean_absolute_difference_as_percent_of_the_mean_size": 46.1, "mean_absolute_difference_in_changes_between_members_as_percent_of_their_mean_size": null}, "LDA against r²SCAN+rVV10": {"on_each_member's_sign": {"agree": 3, "disagree": 0}, "on_each_pair's_order": {"agree": 0, "disagree": 0, "too_close_to_tell": 3}, "mean_difference": -5.3, "mean_absolute_difference_as_percent_of_the_mean_size": 14.0, "mean_absolute_difference_in_changes_between_members_as_percent_of_their_mean_size": null}, "HSE06 against r²SCAN+rVV10": {"on_each_member's_sign": {"agree": 3, "disagree": 0}, "on_each_pair's_order": {"agree": 0, "disagree": 0, "too_close_to_tell": 3}, "mean_difference": -27.1, "mean_absolute_difference_as_percent_of_the_mean_size": 71.5, "mean_absolute_difference_in_changes_between_members_as_percent_of_their_mean_size": null}}}, {"quantity": "the tetragonal (P4₂/nmc) phase's energy over the polar phase's, in meV per formula unit", "methods_and_checks": ["DFT, from structures that the learned potential PET-MAD proposed. Each semilocal functional has its own relaxations, and any other method is a single point on those of r²SCAN+rVV10. The nearest checks against measurements follow, for r²SCAN+rVV10. The tetragonal phase's energy over the monoclinic's at 0 K, against the heats of that change in hot HfO2 and ZrO2: 28% too high on 2 values (mark 30%); the change is 98% off. This missed our marks. Whether the dopants with which one lab found a high remanent polarisation (Y, La, Sr, Ba, Nd, Sm and Er) favour polar over monoclinic HfO2, at 6.25%, more than those with a low one (Al, Ga, In, Mg, Co and Ni): 42 of 42 pairs go the right way. This met our marks. The order within either group wasn't tested. Which way HfO2's phases move with more Y, Sr, Ba, Mg or Ce, against experiment: 5 of 6 go the right way. This met our marks. The wrong one is Mg's."], "members": [{"member": "n = 0 (Hf16Zr16O64)", "r²SCAN+rVV10": 53.9, "r²SCAN": 56.4, "PBEsol": 50.5, "LDA": 39.2, "HSE06": 54.2}, {"member": "n = 1 (Zr16Hf15ScO63F)", "r²SCAN+rVV10": 56.9, "r²SCAN": 59.3, "PBEsol": 53.4, "LDA": 42.1, "HSE06": 57.3}, {"member": "n = 2 (Hf15Zr15Sc2O62F2)", "r²SCAN+rVV10": 57.4, "r²SCAN": 58.7, "PBEsol": 53.3, "LDA": 43.6, "HSE06": 56.6}], "agreement": {"margin": 2.0, "all methods": {"on_each_member's_sign": {"agree": 3, "disagree": 0}, "on_each_pair's_order": {"agree": 2, "disagree": 0, "too_close_to_tell": 1}}, "r²SCAN against r²SCAN+rVV10": {"on_each_member's_sign": {"agree": 3, "disagree": 0}, "on_each_pair's_order": {"agree": 2, "disagree": 0, "too_close_to_tell": 1}, "mean_difference": 2.07, "mean_absolute_difference_as_percent_of_the_mean_size": 3.7, "mean_absolute_difference_in_changes_between_members_as_percent_of_their_mean_size": 34.3}, "PBEsol against r²SCAN+rVV10": {"on_each_member's_sign": {"agree": 3, "disagree": 0}, "on_each_pair's_order": {"agree": 2, "disagree": 0, "too_close_to_tell": 1}, "mean_difference": -3.67, "mean_absolute_difference_as_percent_of_the_mean_size": 6.5, "mean_absolute_difference_in_changes_between_members_as_percent_of_their_mean_size": 20.0}, "LDA against r²SCAN+rVV10": {"on_each_member's_sign": {"agree": 3, "disagree": 0}, "on_each_pair's_order": {"agree": 2, "disagree": 0, "too_close_to_tell": 1}, "mean_difference": -14.4, "mean_absolute_difference_as_percent_of_the_mean_size": 25.7, "mean_absolute_difference_in_changes_between_members_as_percent_of_their_mean_size": 28.6}, "HSE06 against r²SCAN+rVV10": {"on_each_member's_sign": {"agree": 3, "disagree": 0}, "on_each_pair's_order": {"agree": 2, "disagree": 0, "too_close_to_tell": 1}, "mean_difference": -0.0333, "mean_absolute_difference_as_percent_of_the_mean_size": 0.9, "mean_absolute_difference_in_changes_between_members_as_percent_of_their_mean_size": 34.3}}}, {"quantity": "the polar phase's gap, in eV", "methods_and_checks": ["DFT, from structures that the learned potential PET-MAD proposed. Each semilocal functional has its own relaxations, and any other method is a single point on those of r²SCAN+rVV10. The gap counts a defect's level. The nearest checks against measurements follow. The HSE06 gap, against a film of Hf0.5Zr0.5O2: 6% too high on 1 value (mark 10%). This met our marks."], "members": [{"member": "n = 0 (Hf16Zr16O64)", "r²SCAN+rVV10": 4.58, "r²SCAN": 4.58, "PBEsol": 4.03, "LDA": 4.05, "HSE06": 5.72}, {"member": "n = 1 (Zr16Hf15ScO63F)", "r²SCAN+rVV10": 4.55, "r²SCAN": 4.55, "PBEsol": 4.01, "LDA": 4.03, "HSE06": 5.69}, {"member": "n = 2 (Hf15Zr15Sc2O62F2)", "r²SCAN+rVV10": 4.54, "r²SCAN": 4.54, "PBEsol": 4.0, "LDA": 4.02, "HSE06": 5.69}], "agreement": {"margin": 0.03, "all methods": {"on_each_member's_sign": {"agree": 3, "disagree": 0}, "on_each_pair's_order": {"agree": 0, "disagree": 0, "too_close_to_tell": 3}}, "r²SCAN against r²SCAN+rVV10": {"on_each_member's_sign": {"agree": 3, "disagree": 0}, "on_each_pair's_order": {"agree": 1, "disagree": 0, "too_close_to_tell": 2}, "mean_difference": 0.0, "mean_absolute_difference_as_percent_of_the_mean_size": 0.0, "mean_absolute_difference_in_changes_between_members_as_percent_of_their_mean_size": null}, "PBEsol against r²SCAN+rVV10": {"on_each_member's_sign": {"agree": 3, "disagree": 0}, "on_each_pair's_order": {"agree": 0, "disagree": 0, "too_close_to_tell": 3}, "mean_difference": -0.543, "mean_absolute_difference_as_percent_of_the_mean_size": 11.9, "mean_absolute_difference_in_changes_between_members_as_percent_of_their_mean_size": null}, "LDA against r²SCAN+rVV10": {"on_each_member's_sign": {"agree": 3, "disagree": 0}, "on_each_pair's_order": {"agree": 0, "disagree": 0, "too_close_to_tell": 3}, "mean_difference": -0.523, "mean_absolute_difference_as_percent_of_the_mean_size": 11.5, "mean_absolute_difference_in_changes_between_members_as_percent_of_their_mean_size": null}, "HSE06 against r²SCAN+rVV10": {"on_each_member's_sign": {"agree": 3, "disagree": 0}, "on_each_pair's_order": {"agree": 0, "disagree": 0, "too_close_to_tell": 3}, "mean_difference": 1.14, "mean_absolute_difference_as_percent_of_the_mean_size": 25.1, "mean_absolute_difference_in_changes_between_members_as_percent_of_their_mean_size": null}}}, {"quantity": "the barrier to uniform reversal by the tetragonal structure, in meV per formula unit", "methods_and_checks": ["DFT, from structures that the learned potential PET-MAD proposed. Each semilocal functional has its own relaxations, and any other method is a single point on those of r²SCAN+rVV10. A barrier is its top over the starting state, so it leaves out the larger climb from any lower structure on the way. Barriers have no measured values. The nearest checks against measurements follow, for r²SCAN+rVV10. The steepest slope of a uniform reversal's energy against its polarisation, on the route where it's least, against the coercive fields along c of (111) HfO2 films with Ce, Y or Zr: 7.7 times as large on 5 values (mark 50%). This missed our marks. Films switch by nuclei and moving walls."], "members": [{"member": "n = 0 (Hf16Zr16O64)", "r²SCAN+rVV10": 62.2, "r²SCAN": 61.1, "PBEsol": 59.2, "LDA": 56.9, "HSE06": 59.4}, {"member": "n = 1 (Zr16Hf15ScO63F)", "r²SCAN+rVV10": 63.7, "r²SCAN": 62.8, "PBEsol": 60.3, "LDA": 57.8, "HSE06": 60.9}, {"member": "n = 2 (Hf15Zr15Sc2O62F2)", "r²SCAN+rVV10": 66.0, "r²SCAN": 70.6, "PBEsol": 61.8, "LDA": 58.6, "HSE06": 62.7}], "agreement": {"margin": 2.0, "all methods": {"on_each_member's_sign": {"agree": 3, "disagree": 0}, "on_each_pair's_order": {"agree": 0, "disagree": 0, "too_close_to_tell": 3}}, "r²SCAN against r²SCAN+rVV10": {"on_each_member's_sign": {"agree": 3, "disagree": 0}, "on_each_pair's_order": {"agree": 2, "disagree": 0, "too_close_to_tell": 1}, "mean_difference": 0.867, "mean_absolute_difference_as_percent_of_the_mean_size": 3.4, "mean_absolute_difference_in_changes_between_members_as_percent_of_their_mean_size": 150.0}, "PBEsol against r²SCAN+rVV10": {"on_each_member's_sign": {"agree": 3, "disagree": 0}, "on_each_pair's_order": {"agree": 1, "disagree": 0, "too_close_to_tell": 2}, "mean_difference": -3.53, "mean_absolute_difference_as_percent_of_the_mean_size": 5.5, "mean_absolute_difference_in_changes_between_members_as_percent_of_their_mean_size": 31.6}, "LDA against r²SCAN+rVV10": {"on_each_member's_sign": {"agree": 3, "disagree": 0}, "on_each_pair's_order": {"agree": 0, "disagree": 0, "too_close_to_tell": 3}, "mean_difference": -6.2, "mean_absolute_difference_as_percent_of_the_mean_size": 9.7, "mean_absolute_difference_in_changes_between_members_as_percent_of_their_mean_size": 55.3}, "HSE06 against r²SCAN+rVV10": {"on_each_member's_sign": {"agree": 3, "disagree": 0}, "on_each_pair's_order": {"agree": 1, "disagree": 0, "too_close_to_tell": 2}, "mean_difference": -2.97, "mean_absolute_difference_as_percent_of_the_mean_size": 4.6, "mean_absolute_difference_in_changes_between_members_as_percent_of_their_mean_size": 13.2}}}, {"quantity": "the barrier to uniform reversal across the cation planes, in meV per formula unit", "methods_and_checks": ["DFT, from structures that the learned potential PET-MAD proposed. Each semilocal functional has its own relaxations, and any other method is a single point on those of r²SCAN+rVV10. A barrier is its top over the starting state, so it leaves out the larger climb from any lower structure on the way. Barriers have no measured values. The nearest checks against measurements follow, for r²SCAN+rVV10. The steepest slope of a uniform reversal's energy against its polarisation, on the route where it's least, against the coercive fields along c of (111) HfO2 films with Ce, Y or Zr: 7.7 times as large on 5 values (mark 50%). This missed our marks. Films switch by nuclei and moving walls."], "members": [{"member": "n = 0 (Hf16Zr16O64)", "r²SCAN+rVV10": 148.2, "r²SCAN": 161.8, "PBEsol": 152.4, "LDA": 148.3, "HSE06": 181.5}, {"member": "n = 1 (Zr16Hf15ScO63F)", "r²SCAN+rVV10": 143.5, "r²SCAN": 156.1, "PBEsol": 147.2, "LDA": 144.2, "HSE06": 175.1}, {"member": "n = 2 (Hf15Zr15Sc2O62F2)", "r²SCAN+rVV10": 140.1, "r²SCAN": 151.7, "PBEsol": 143.1, "LDA": 141.2, "HSE06": 169.9}], "agreement": {"margin": 2.0, "all methods": {"on_each_member's_sign": {"agree": 3, "disagree": 0}, "on_each_pair's_order": {"agree": 3, "disagree": 0}}, "r²SCAN against r²SCAN+rVV10": {"on_each_member's_sign": {"agree": 3, "disagree": 0}, "on_each_pair's_order": {"agree": 3, "disagree": 0}, "mean_difference": 12.6, "mean_absolute_difference_as_percent_of_the_mean_size": 8.8, "mean_absolute_difference_in_changes_between_members_as_percent_of_their_mean_size": 24.7}, "PBEsol against r²SCAN+rVV10": {"on_each_member's_sign": {"agree": 3, "disagree": 0}, "on_each_pair's_order": {"agree": 3, "disagree": 0}, "mean_difference": 3.63, "mean_absolute_difference_as_percent_of_the_mean_size": 2.5, "mean_absolute_difference_in_changes_between_members_as_percent_of_their_mean_size": 14.8}, "LDA against r²SCAN+rVV10": {"on_each_member's_sign": {"agree": 3, "disagree": 0}, "on_each_pair's_order": {"agree": 3, "disagree": 0}, "mean_difference": 0.633, "mean_absolute_difference_as_percent_of_the_mean_size": 0.4, "mean_absolute_difference_in_changes_between_members_as_percent_of_their_mean_size": 12.3}, "HSE06 against r²SCAN+rVV10": {"on_each_member's_sign": {"agree": 3, "disagree": 0}, "on_each_pair's_order": {"agree": 3, "disagree": 0}, "mean_difference": 31.6, "mean_absolute_difference_as_percent_of_the_mean_size": 21.9, "mean_absolute_difference_in_changes_between_members_as_percent_of_their_mean_size": 43.2}}}, {"quantity": "the barrier on the lowest free path found, in meV per formula unit", "methods_and_checks": ["DFT, from structures that the learned potential PET-MAD proposed. Each semilocal functional has its own relaxations, and any other method is a single point on those of r²SCAN+rVV10. A barrier is its top over the starting state, so it leaves out the larger climb from any lower structure on the way. On a free path the rows of atoms needn't reverse in step, so its barrier depends on the cell's size. The main method is r²SCAN+rVV10. The other methods have only the saddle that is highest in the main one. Barriers have no measured values. The nearest checks against measurements follow, for r²SCAN+rVV10. The steepest slope of a uniform reversal's energy against its polarisation, on the route where it's least, against the coercive fields along c of (111) HfO2 films with Ce, Y or Zr: 7.7 times as large on 5 values (mark 50%). This missed our marks. Films switch by nuclei and moving walls."], "members": [{"member": "n = 0 (Hf16Zr16O64)", "r²SCAN+rVV10": 56.8, "r²SCAN": 61.4, "PBEsol": 56.3, "LDA": 55.9}, {"member": "n = 1 (Zr16Hf15ScO63F)", "r²SCAN+rVV10": 55.2, "r²SCAN": 59.5, "PBEsol": 54.6, "LDA": 54.4, "HSE06": 65.7}, {"member": "n = 2 (Hf15Zr15Sc2O62F2)", "r²SCAN+rVV10": 49.7, "r²SCAN": 54.0, "PBEsol": 49.4, "LDA": 49.1, "HSE06": 59.8}]}, {"quantity": "the polarisation that reverses by the tetragonal structure, in μC/cm²", "methods_and_checks": ["DFT, from structures that the learned potential PET-MAD proposed. Each semilocal functional has its own relaxations, and any other method is a single point on those of r²SCAN+rVV10. The nearest checks against measurements follow, for r²SCAN+rVV10. The polarisation by the tetragonal route, against spontaneous ones inferred from Y-doped HfO2 films: 12% off on 3 values (mark 20%). This met our marks. That polarisation, against √3 times the remanent one of (111) HfO2 films with Ce, Y or Zr: 2.1 times as large on 5 values (mark 20%); the changes are 46% off; 2 of 2 go the right way. This missed our marks. A remanent value counts only the part of a film that is polar and switches."], "members": [{"member": "n = 0 (Hf16Zr16O64)", "r²SCAN+rVV10": 53.8, "r²SCAN": 52.0, "PBEsol": 54.5, "LDA": 56.7}, {"member": "n = 1 (Zr16Hf15ScO63F)", "r²SCAN+rVV10": 52.5, "r²SCAN": 50.7, "PBEsol": 53.1, "LDA": 55.2}, {"member": "n = 2 (Hf15Zr15Sc2O62F2)", "r²SCAN+rVV10": 51.1, "r²SCAN": 49.5, "PBEsol": 51.8, "LDA": 53.8}], "agreement": {"margin": 0.3, "all methods": {"on_each_member's_sign": {"agree": 3, "disagree": 0}, "on_each_pair's_order": {"agree": 3, "disagree": 0}}, "r²SCAN against r²SCAN+rVV10": {"on_each_member's_sign": {"agree": 3, "disagree": 0}, "on_each_pair's_order": {"agree": 3, "disagree": 0}, "mean_difference": -1.73, "mean_absolute_difference_as_percent_of_the_mean_size": 3.3, "mean_absolute_difference_in_changes_between_members_as_percent_of_their_mean_size": 7.4}, "PBEsol against r²SCAN+rVV10": {"on_each_member's_sign": {"agree": 3, "disagree": 0}, "on_each_pair's_order": {"agree": 3, "disagree": 0}, "mean_difference": 0.667, "mean_absolute_difference_as_percent_of_the_mean_size": 1.3, "mean_absolute_difference_in_changes_between_members_as_percent_of_their_mean_size": 3.7}, "LDA against r²SCAN+rVV10": {"on_each_member's_sign": {"agree": 3, "disagree": 0}, "on_each_pair's_order": {"agree": 3, "disagree": 0}, "mean_difference": 2.77, "mean_absolute_difference_as_percent_of_the_mean_size": 5.3, "mean_absolute_difference_in_changes_between_members_as_percent_of_their_mean_size": 7.4}}}, {"quantity": "the polarisation that reverses across the cation planes, in μC/cm²", "methods_and_checks": ["DFT, from structures that the learned potential PET-MAD proposed. Each semilocal functional has its own relaxations, and any other method is a single point on those of r²SCAN+rVV10. The nearest checks against measurements follow, for r²SCAN+rVV10. The polarisation by the tetragonal route, against spontaneous ones inferred from Y-doped HfO2 films: 12% off on 3 values (mark 20%). This met our marks. That polarisation, against √3 times the remanent one of (111) HfO2 films with Ce, Y or Zr: 2.1 times as large on 5 values (mark 20%); the changes are 46% off; 2 of 2 go the right way. This missed our marks. A remanent value counts only the part of a film that is polar and switches."], "members": [{"member": "n = 0 (Hf16Zr16O64)", "r²SCAN+rVV10": 67.3, "r²SCAN": 68.5, "PBEsol": 67.0, "LDA": 66.7}, {"member": "n = 1 (Zr16Hf15ScO63F)", "r²SCAN+rVV10": 66.4, "r²SCAN": 67.5, "PBEsol": 66.1, "LDA": 65.9}, {"member": "n = 2 (Hf15Zr15Sc2O62F2)", "r²SCAN+rVV10": 65.6, "r²SCAN": 66.7, "PBEsol": 65.3, "LDA": 65.2}], "agreement": {"margin": 0.3, "all methods": {"on_each_member's_sign": {"agree": 3, "disagree": 0}, "on_each_pair's_order": {"agree": 3, "disagree": 0}}, "r²SCAN against r²SCAN+rVV10": {"on_each_member's_sign": {"agree": 3, "disagree": 0}, "on_each_pair's_order": {"agree": 3, "disagree": 0}, "mean_difference": 1.13, "mean_absolute_difference_as_percent_of_the_mean_size": 1.7, "mean_absolute_difference_in_changes_between_members_as_percent_of_their_mean_size": 5.9}, "PBEsol against r²SCAN+rVV10": {"on_each_member's_sign": {"agree": 3, "disagree": 0}, "on_each_pair's_order": {"agree": 3, "disagree": 0}, "mean_difference": -0.3, "mean_absolute_difference_as_percent_of_the_mean_size": 0.5, "mean_absolute_difference_in_changes_between_members_as_percent_of_their_mean_size": 0.0}, "LDA against r²SCAN+rVV10": {"on_each_member's_sign": {"agree": 3, "disagree": 0}, "on_each_pair's_order": {"agree": 3, "disagree": 0}, "mean_difference": -0.5, "mean_absolute_difference_as_percent_of_the_mean_size": 0.8, "mean_absolute_difference_in_changes_between_members_as_percent_of_their_mean_size": 11.8}}}]}